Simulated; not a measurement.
{"formula": "Tl3La(BO3)4", "space_group": "R32", "property": "orbital make-up of the electronic states", "method": {"name": "r²SCAN, with Löwdin's projections of the states", "program": "our DFT code", "known_error": "In our tests on 61 crystals, our DFT code and VASP agreed within 0.05 eV on a centre and 1 point on a share nine times in ten, but another choice of orbitals often changes a share by 10 to 60% of itself, and typically moves a centre by 0.1 eV, or by 0.3 for an early metal's d and 0.7 for a metal's p."}, "notes": ["Our DFT code projects the states on free atoms' orbitals, made orthogonal by Löwdin's method, and our own script averages over energy, so counts and shares are approximate.", "A shell's centre is the mean energy of the middle 80% of its filled states, over all its element's atoms, and its marks are the means around their 10% and 90% points. Its count includes its share of the bonds, so a formally empty shell has one too.", "What a shell has below the lowest energy that is counted, as in the 2s bands of N, O and F, is left out, so its count can be short.", "Energies are from the valence-band top, and states are counted down to −12 eV, or −17 for Tl 6s. A shell may have gaps between its marks, so its centre is a mean and needn't be a level. Weight in a distant band can pull a mark far out, and the centre too.", "The shares of the highest filled and the lowest empty state are means over any states that are degenerate with them. Those within 0.3 eV can differ, since a flatter band nearby can outweigh that state.", "The rest of the states lies in shells that aren't named, such as most elements' outer s, or in no orbital, as between the atoms. Most metals' empty p shells aren't projected on, so their neighbours' counts and shares take in part of that weight.", "The d shell of La is wide enough to take in part of the neighbours' states, so its weight in the filled states can be too high.", "The f shell of La is empty in the free atom, so its count is mixed in from other states, and its weight in the filled states depends much on the projection.", "These states are calculated without spin–orbit coupling, which would split Tl 6p.", "The remaining notes are on the crystal's structure and ground state.", "The gap in r²SCAN is typically 20 to 30% too narrow, by our tests."], "structure": {"cell": {"a": 10.127, "c": 8.382}, "sites": [["Tl", "9d", 0.5351, 0, 0], ["La", "3a", 0, 0, 0], ["B", "3b", 0, 0, 0.5], ["B", "9e", 0.4595, 0, 0.5], ["O", "9e", 0.5951, 0, 0.5], ["O", "9e", 0.8645, 0, 0.5], ["O", "18f", 0.0061, 0.2004, 0.1734]], "relaxed_in": "r²SCAN", "starting_structure": "a calculated one from the Alexandria database"}, "values": {"filled_shells": {"Tl 6s": {"electrons_per_atom": 0.7, "centre_eV": -6.06, "lower_mark_eV": -7.4, "upper_mark_eV": -2.6}, "Tl 6p": {"electrons_per_atom": 0.7, "centre_eV": -3.94, "lower_mark_eV": -6.3, "upper_mark_eV": -1.6}, "La 5d": {"electrons_per_atom": 1.0, "centre_eV": -3.22, "lower_mark_eV": -5.8, "upper_mark_eV": -1.3}, "La 4f": {"electrons_per_atom": 0.2, "centre_eV": -2.37, "lower_mark_eV": -5.1, "upper_mark_eV": -0.8}, "B 2p": {"electrons_per_atom": 1.0, "centre_eV": -4.41, "lower_mark_eV": -6.8, "upper_mark_eV": -2.7}, "O 2p": {"electrons_per_atom": 4.9, "centre_eV": -2.9, "lower_mark_eV": -6.4, "upper_mark_eV": -0.8}}, "shares_within_0.3_eV_of_the_valence_band_top_percent": {"O 2p": 94, "La 5d": 1, "the rest": 5}, "shares_within_0.3_eV_of_the_conduction_band_bottom_percent": {"Tl 6s": 47, "O 2p": 19, "Tl 6p": 1, "B 2p": 1, "La 5d": 1, "the rest": 31}, "shares_of_the_highest_filled_state_percent": {"O 2p": 94, "La 5d": 1, "the rest": 4}, "shares_of_the_lowest_empty_state_percent": {"Tl 6s": 47, "O 2p": 16, "the rest": 36}}, "ground_state": {"method": "r²SCAN", "program": "our DFT code", "energy_above_hull_meV_per_atom": 33, "magnetic_order": "none"}, "run_times": {"this_property": ["Our DFT code, r²SCAN single point with density of states (20 atoms, 4×4×4 k-mesh, 9×9×9 k-mesh for the density of states): 50 s on 16 vCPUs (Intel Xeon)."]}}